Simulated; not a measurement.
{"formula": "Rh2Pt2Zn", "space_group": "C2/m", "property": "relaxed structure and formation energy", "method": {"name": "r²SCAN", "program": "dft", "known_error": "On alloys and other crystals with few anions or none in our tests, it missed measured formation enthalpies by 0.05 eV per atom and volumes by 1.5% on average. Its competing phases and elements may have used any of our builds. Put on one zero, their energies agreed within 0.13 meV per atom in nine of ten, but about one magnetic run in fifty ended in another state."}, "notes": ["A learned potential took the relaxation's first steps, and DFT finished it. No distortion of lower symmetry was looked for, except any that an order of spins or orbitals brings, so the crystal may be unstable against one.", "The values with spin–orbit coupling rest on a further run, with no atom moved. All the others leave it out.", "The hull is built from a list of measured and predicted phases of these elements, in the same method. Most of those were relaxed by a learned potential and then loosely by DFT, which in a few left the potential's cell as it was.", "In our tests the cohesive energies of 22 transition metals missed by 0.4 eV per atom on average, and a compound carries its elements' errors in proportion.", "The states at the Fermi level are averaged over about 0.1 eV.", "The formation energy is relative to fcc Rh, fcc Pt and hcp Zn.", "Our list of phases has no other structure of this formula, so none was compared."], "structure": {"cell": {"a": 8.617, "b": 3.858, "c": 6.071, "beta": 135}, "sites": [["Rh", "4i", 0.1936, 0, 0.8003], ["Pt", "4i", 0.3987, 0, 0.6026], ["Zn", "2a", 0, 0, 0]], "relaxed_in": "r²SCAN", "before_relaxation": {"source": "a calculated one from the Alexandria database", "space_group": "C2/m", "cell": {"a": 8.686, "b": 3.895, "c": 6.141, "beta": 134.97}, "sites": [["Rh", "4i", 0.1948, 0, 0.8008], ["Pt", "4i", 0.3986, 0, 0.602], ["Zn", "2a", 0, 0, 0]]}}, "values": {"formation_energy_eV_per_atom": -0.231, "energy_above_hull_meV_per_atom": 44, "cohesive_energy_eV_per_atom": 4.97, "band_gap_eV": 0.0, "states_at_fermi_level_per_eV_per_atom": 0.86, "unenhanced_sommerfeld_coefficient_mJ_per_K2_per_mol_of_atoms": 2.03, "density_g_per_cm3": 15.39, "volume_Å3_per_atom": 14.27, "magnetic_order": "none", "formation_energy_with_spin_orbit_eV_per_atom": -0.225, "band_gap_with_spin_orbit_eV": 0.0, "states_at_fermi_level_with_spin_orbit_per_eV_per_atom": 0.87, "dimensions_of_bonding": 3, "is_polar": false, "nearest_neighbours_Å": {"Rh–Zn": 2.67, "Rh–Pt": 2.7}, "neighbours": {"Rh": "3 Zn (1 at 2.67 and 2 at 2.76 Å), 3 Rh at 2.69 Å and 6 Pt (2 at 2.70, 1 at 2.73 and 3 at 2.75 Å) [cuboctahedron]", "Pt": "6 Rh (2 at 2.70, 1 at 2.73 and 3 at 2.75 Å), 3 Pt (2 at 2.71 and 1 at 2.77 Å) and 3 Zn (2 at 2.71 and 1 at 2.72 Å) [cuboctahedron]", "Zn": "6 Rh (2 at 2.67 and 4 at 2.76 Å) and 6 Pt (4 at 2.71 and 2 at 2.72 Å) [cuboctahedron]"}, "shortest_distances_of_other_pairs_Å": {"Zn–Zn": 3.86}, "lowest_mixture_of_other_formulas": [{"formula": "RhPt2Zn", "space_group": "Cmmm", "share_of_atoms": 0.8, "formation_energy_eV_per_atom": -0.345, "structure_is_from": "Alexandria"}, {"formula": "Rh", "share_of_atoms": 0.2}], "energy_above_that_mixture_meV_per_atom": 44}, "notes_on_the_results": {"notes": ["No lower state came from starting with parallel or opposed spins."]}, "run_times": {"relaxation_and_ground_state": ["The learned potential PET-MAD, first guess at the structure, which DFT may not use (5 atoms): 16 s on 4 vCPUs (AMD EPYC).", "r²SCAN single point, 12 runs (5 atoms): from 8 s (480 k-points, light settings) to 28 s (480 k-points, spin-polarised, light settings) on 4 vCPUs, summing to 3.8 min.", "r²SCAN single point, 6 runs (10 atoms, 240 k-points, spin-polarised, light settings): 7 to 12 s each on 16 vCPUs (AMD EPYC), summing to 58 s.", "r²SCAN relaxation (5 atoms, 560 k-points, 5 steps): 13 s on 16 vCPUs (AMD EPYC).", "r²SCAN single point with band energies (5 atoms, 640 k-points, bands at 807 k-points): 10 s on 16 vCPUs (AMD EPYC).", "r²SCAN single point with density of states (5 atoms, 300 k-points, 2,400-point k-mesh for the density of states): 9 s on 16 vCPUs (AMD EPYC).", "r²SCAN+SOC single point with density of states (5 atoms, 300 k-points, 2,400-point k-mesh for the density of states): 23 s on 16 vCPUs (AMD EPYC).", "Together these used 46 vCPU-minutes."]}}